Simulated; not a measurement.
{"formula": "Ba3SrMg2Si4O14", "space_group": "Cm", "property": "Seebeck coefficient against doping and temperature", "of": {"carriers": "electrons"}, "method": {"name": "Boltzmann equation at a constant relaxation time, on r²SCAN's bands with spin–orbit coupling", "program": "The DFT code and BoltzTraP2 26.3.1", "known_error": "In our only tests with gaps over 1 eV in r²SCAN, on three oxides and TiCoSb, whose gaps reach 2.2 eV, it fell short of all 14 measured coefficients, typically by a third. Our checks add no k-points between the lines that a note describes, so a value can occasionally be off by several times what they show, above all where many bands cross near an edge, as in a supercell."}, "notes": ["Each mass is that of one parabolic band with as many electrons and the same conductivity or Seebeck coefficient.", "The values without an axis are for grains of all orientations side by side. In so low a symmetry the axes are the conductivity's principal ones, which are found anew at each doping and temperature.", "While one sign of carrier conducts, the coefficient depends on how the relaxation time changes with energy, and not on its length. The second set of values has scattering in proportion to the density of states, which in doped crystals missed measurements by more, nearly always falling short, and sometimes had the wrong sign.", "The highest power factor is sought among the dopings of 10¹⁷ to 10²¹ per cm³ that give the coefficient the carriers' own sign, and leave the Fermi level within 0.5 eV of the gap.", "Doping only moves the Fermi level in the static crystal's bands, which is crude at 10²¹ per cm³. Phonon drag and polarons are left out, and whether the crystal can be so doped or so heated isn't calculated.", "The remaining notes are on the crystal's structure and ground state.", "The gap in r²SCAN is typically 20 to 30% too narrow, by our tests."], "caution": "Some of these results are doubtful; see the notes after them.", "structure": {"cell": {"a": 11.496, "b": 11.617, "c": 5.345, "beta": 90.53}, "sites": [["Ba", "2a", 0, 0, 0], ["Ba", "4b", 0.1613, 0.3345, 0.9776], ["Sr", "2a", 0.3289, 0, 0.9949], ["Mg", "4b", 0.413, 0.2492, 0.4835], ["Si", "2a", 0.5185, 0, 0.4359], ["Si", "2a", 0.7974, 0, 0.4444], ["Si", "4b", 0.1694, 0.1354, 0.5338], ["O", "2a", 0.1695, 0, 0.6394], ["O", "2a", 0.5114, 0, 0.7358], ["O", "2a", 0.6583, 0, 0.3515], ["O", "2a", 0.8015, 0, 0.7447], ["O", "4b", 0.0522, 0.191, 0.6547], ["O", "4b", 0.173, 0.1354, 0.2332], ["O", "4b", 0.2819, 0.191, 0.6767], ["O", "4b", 0.3521, 0.3863, 0.3103], ["O", "4b", 0.4649, 0.1132, 0.2949]], "relaxed_in": "r²SCAN", "starting_structure": "a calculated one from the Materials Project"}, "values": {"net_doping_per_cm3": [1e+18, 1e+19, 1e+20, 1e+21], "seebeck_coefficient_microvolt_per_K": {"300 K": [-398, -207, -66, null], "600 K": [-488, -293, -120, null], "900 K": [-542, -345, -162, null]}, "seebeck_coefficient_with_scattering_by_density_of_states_microvolt_per_K": {"300 K": [-352, -166, -41, null], "600 K": [-440, -246, -82, null], "900 K": [-490, -294, -116, null]}, "seebeck_coefficient_by_axis_microvolt_per_K": {"best conducting": {"300 K": [-398, -207, -66, null], "600 K": [-489, -293, -121, null], "900 K": [-543, -346, -163, null]}, "second": {"300 K": [-398, -208, -66, null], "600 K": [-489, -294, -121, null], "900 K": [-543, -346, -163, null]}, "third": {"300 K": [-397, -207, -64, null], "600 K": [-486, -291, -118, null], "900 K": [-538, -341, -158, null]}}, "conductivity_over_relaxation_time_1e18_per_ohm_m_s": {"300 K": [0.058, 0.58, 5.5, null], "600 K": [0.057, 0.56, 5.4, null], "900 K": [0.055, 0.54, 5.2, null]}, "conductivity_over_relaxation_time_by_axis_1e18_per_ohm_m_s": {"best conducting": {"300 K": [0.061, 0.61, 5.8, null], "600 K": [0.06, 0.59, 5.7, null], "900 K": [0.058, 0.58, 5.6, null]}, "second": {"300 K": [0.061, 0.61, 5.8, null], "600 K": [0.059, 0.59, 5.7, null], "900 K": [0.057, 0.57, 5.6, null]}, "third": {"300 K": [0.053, 0.53, 4.9, null], "600 K": [0.051, 0.5, 4.8, null], "900 K": [0.048, 0.48, 4.6, null]}}, "fermi_level_above_the_conduction_band_bottom_eV": {"300 K": [-0.05, 0.02, 0.16, null], "600 K": [-0.16, -0.04, 0.14, null], "900 K": [-0.29, -0.11, 0.12, null]}, "conductivity_mass_in_electron_masses": {"300 K": [0.48, 0.49, 0.51, null], "600 K": [0.5, 0.5, 0.52, null], "900 K": [0.52, 0.52, 0.54, null]}, "seebeck_mass_in_electron_masses": {"300 K": [0.47, 0.47, 0.48, null], "600 K": [0.48, 0.48, 0.49, null], "900 K": [0.48, 0.48, 0.49, null]}, "highest_power_factor_over_relaxation_time_1e10_W_per_m_K2_s": {"300 K": 2.9, "600 K": 7.9, "900 K": 14}, "doping_at_that_power_factor_per_cm3": {"300 K": 3e+19, "600 K": 8e+19, "900 K": 1e+20}, "seebeck_coefficient_at_that_power_factor_microvolt_per_K": {"300 K": -130, "600 K": -135, "900 K": -138}, "gap_of_these_bands_eV": 5.21}, "ground_state": {"method": "r²SCAN", "program": "dft", "energy_above_hull_meV_per_atom": 1, "magnetic_order": "none"}, "notes_on_the_results": {"notes": ["The bands have a gap of 5.21 eV, against a gap of 5.22 eV without spin–orbit coupling.", "Within 0.3 eV of their bottom, the conduction bands have minima at Γ (one valley).", "The sums count the calculated bands' states within 1.2 eV of the band edges, with BoltzTraP2's limit on the Fermi function's argument (fd._FD_XMAX) set to 60. For the second set, our script finds the mean squared velocity at each energy in bins of 0.005 meV, on up to eight randomly shifted k-meshes.", "BoltzTraP2 interpolated the bands from 1,478 k-points that symmetry leaves distinct, and misses further points near the edges by about 1 meV. The crystal's lattice planes lie up to 8.2 Å apart, so each k-point near a band edge was put on a line of 16 across the zone, at right angles to those planes. As a check, the sums were repeated with lines of half as many, with other random shifts. That changes the given tables of Seebeck coefficients and conductivities by 1% or less, with a coefficient's size taken as at least 86 μV/K and at most 500.", "A null Seebeck coefficient at one doping is where the Fermi level would lie over 0.5 eV beyond the gap, which wasn't calculated."]}, "run_times": {"this_property": ["r²SCAN+SOC single point with band energies, 3 runs (24 atoms, 24 k-points): from 28 s (bands at 25 k-points) to 91 s (bands at 80 k-points) on 16 vCPUs (AMD EPYC), summing to 2.9 min.", "r²SCAN+SOC single point with band energies, 6 runs (24 atoms, 24 k-points): from 3.7 min to 7.8 min (both of those: bands at 230 k-points) on 16 vCPUs (Intel Xeon), summing to 39 min.", "BoltzTraP2, band interpolation and Boltzmann transport, 2 runs (24 atoms, 38 bands): 34 s (730 irreducible k-points) and 37 s (1,478 irreducible k-points) on 4 vCPUs (AMD EPYC).", "BoltzTraP2, band interpolation and search for valleys (24 atoms, 38 bands, 107 irreducible k-points): 3 s on 4 vCPUs (Intel Xeon).", "Together these used 11 vCPU-hours."]}}